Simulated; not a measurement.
{"material": "monolayer TiS₃ on In(101)", "family": "contacts to monolayer semiconductors", "design": {"channel": "TiS3", "contact": "In", "face": null}, "system": "monolayer TiS₃ on In(101)", "channel": "TiS₃", "contact": "In", "contact_structure": "body-centred tetragonal", "contact_face": "(101)", "method": "One unstrained sheet on a slab of the contact, relaxed in r²SCAN+rVV10 by our DFT code, with 0.1 eV of Gaussian smearing, from a structure that the learned potential PET-MAD had chosen and relaxed. The free sheet's HSE06 band edges, with spin–orbit shifts from r²SCAN in VASP, are placed by the electrostatic potential at the sheet's innermost atoms. The values are the cells' weighted mean.", "check_against_measurements": {"summary": "Against published spectra of 18 monolayers on clean conductors (such as those of Bruix et al.), hole barriers were 0.20 eV off (root mean square, and 0.64 at worst), and the change from one channel to another 0.13 eV off, while three monolayer transistors' electron barriers (Xing et al. and Liu et al.) were 0.16 to 0.63 eV under the calculated ones. The change from one contact to another is much less sure: in those spectra it was 0.23 eV off, no better than predicting no change (0.20), and in devices, mostly of thicker flakes that were calculated as one sheet, it was 0.34 eV off against 0.42, a gain that rests on one laboratory's series, with only 5 of 14 large calculated changes measured at half their size or more. One more measured contact gave no result, as its relaxation didn't settle. A later comparison, with one spectrum each of MoSSe, WSSe, PtTe₂, phosphorene, arsenene and PbI₂ (such as that of Sakano et al.), was worse: their hole barriers were 0.38 eV off (0.73 for phosphorene), and a change of channel 0.41 eV, against 0.73 for predicting none. Beyond those, only the dichalcogenides of Mo and W, PtSe₂, InSe and GaSe were compared. The other properties, the metallic compounds and most of the other contacts weren't.", "properties": {"electron barrier": {"bar": "missed, with an error of 0.23 eV in a change of contact in spectra, against 0.20 for predicting no change, though it met the bar in devices and, over all the spectra, for a change of channel", "least_change_taken_as_resolved": "0.45 eV"}, "hole barrier": {"bar": "missed, with an error of 0.23 eV in a change of contact in spectra, against 0.20 for predicting no change, though it met the bar in devices and, over all the spectra, for a change of channel", "least_change_taken_as_resolved": "0.45 eV"}}, "failed": {"a barrier's change between two contacts, against spectra": "an error in a change of 0.23 eV, against a bar of 0.40 and 0.20 for predicting no change, though it beat that against devices"}}, "limits": "This is an ideal, clean and static contact to an undoped sheet, unlike a metal that is evaporated straight onto one. The free sheet's edges are moved rigidly, which leaves out the contact's screening of the gap and the mixing of their states. Barriers read from transistors can be far lower. Only pure Fe, Co and Ni have spin, and no charge density wave is looked for, though a contact's free top layer can relax into one. The sheet can shift one thin slab's work function by up to about 0.3 eV.", "definitions": "The electron barrier is the sheet's conduction edge less the Fermi level, and the hole barrier the Fermi level less its valence edge. The spacing is between the two facing planes of atoms. The work of separation parts the two without letting either relax.", "free_sheet": {"structure": "ZrSe₃ type", "lattice_A": [3.401, 5.006], "ionisation_energy_eV": 5.817, "electron_affinity_eV": 4.702}, "values": {"electron_barrier_eV": 0.186, "hole_barrier_eV": 0.929, "work_function_of_slab_underside_eV": 3.924, "vacuum_level_change_on_adding_sheet_eV": 1.008, "rigid_work_of_separation_J_per_m2": 0.507, "spacing_between_outer_planes_A": 3.118}, "cells": [{"contact_thickness": "4 planes", "contact_strains": [0.0266, -0.0313], "area_A2": 85.13, "weight": 0.5, "values": {"electron_barrier_eV": 0.175, "hole_barrier_eV": 0.94, "work_function_of_slab_underside_eV": 3.89, "vacuum_level_change_on_adding_sheet_eV": 1.032, "rigid_work_of_separation_J_per_m2": 0.516, "spacing_between_outer_planes_A": 3.121}, "largest_force_eV_per_A": 0.023, "structure_from_learned_potential": {"cell_A": [[3.401, 5.006, 0.0], [-10.203, 10.012, 0.0], [0.0, 0.0, 30.989]], "symbols": ["Ti", "Ti", "S", "S", "S", "S", "S", "S", "Ti", "Ti", "S", "S", "S", "S", "S", "S", "Ti", "Ti", "S", "S", "S", "S", "S", "S", "Ti", "Ti", "S", "S", "S", "S", "S", "S", "Ti", "Ti", "S", "S", "S", "S", "S", "S", "In", "In", "In", "In", "In", "In", "In", "In", "In", "In", "In", "In", "In", "In", "In", "In", "In", "In", "In", "In", "In", "In", "In", "In", "In", "In", "In", "In", "In", "In", "In", "In", "In", "In", "In", "In"], "positions_A": [[-6.098, 15.306, 22.493], [-4.395, 17.818, 19.834], [-6.105, 16.77, 18.368], [-4.398, 16.319, 23.981], [-6.107, 18.81, 18.246], [-4.392, 19.288, 23.985], [-6.097, 17.818, 21.587], [-4.395, 15.306, 20.715], [-2.701, 10.299, 22.492], [-1.001, 12.809, 19.82], [-2.667, 11.787, 18.263], [-1.003, 11.314, 23.981], [-2.718, 13.826, 18.309], [-0.999, 14.283, 23.979], [-2.7, 12.799, 21.572], [-1.0, 10.3, 20.718], [-2.695, 15.305, 22.49], [-0.995, 17.794, 19.819], [-2.734, 16.808, 18.245], [-1.001, 16.32, 23.982], [-2.698, 18.845, 18.333], [-0.994, 19.288, 23.976], [-2.691, 17.803, 21.576], [-0.996, 15.306, 20.701], [0.703, 5.292, 22.508], [2.399, 7.805, 19.84], [0.722, 6.795, 18.253], [2.404, 6.307, 23.989], [0.688, 8.837, 18.356], [2.401, 9.277, 23.989], [0.701, 7.787, 21.588], [2.396, 5.296, 20.72], [0.702, 10.297, 22.495], [2.396, 12.8, 19.838], [0.711, 11.77, 18.332], [2.396, 11.314, 23.989], [0.71, 13.808, 18.273], [2.401, 14.284, 23.98], [0.699, 12.807, 21.581], [2.412, 10.299, 20.72], [0.19, 0.213, 15.205], [0.63, 3.628, 15.262], [0.977, 6.913, 15.254], [-2.095, 5.226, 15.168], [-1.745, 8.49, 15.168], [-4.946, 6.649, 15.236], [-4.554, 9.854, 15.047], [-7.593, 8.299, 15.022], [-7.062, 11.691, 15.244], [0.998, 1.469, 12.371], [1.376, 4.806, 12.371], [-1.647, 3.138, 12.371], [-1.269, 6.475, 12.371], [-4.293, 4.806, 12.371], [-3.915, 8.144, 12.371], [-3.537, 11.481, 12.371], [-6.56, 9.812, 12.371], [-6.182, 13.15, 12.371], [1.996, 2.938, 9.717], [-1.027, 1.269, 9.717], [-0.649, 4.606, 9.717], [-0.271, 7.944, 9.717], [-3.295, 6.275, 9.717], [-2.917, 9.612, 9.717], [-5.94, 7.944, 9.717], [-5.562, 11.281, 9.717], [-8.585, 9.612, 9.717], [-7.209, 14.419, 7.0], [-0.029, 2.738, 7.0], [0.349, 6.075, 7.0], [-2.674, 4.407, 7.0], [-2.297, 7.744, 7.0], [-5.32, 6.075, 7.0], [-4.942, 9.413, 7.0], [-4.564, 12.75, 7.0], [-7.587, 11.081, 7.0]]}, "structure_after_dft": {"cell_A": [[3.401, 5.006, 0.0], [-10.203, 10.012, 0.0], [0.0, 0.0, 30.989]], "symbols": ["Ti", "Ti", "S", "S", "S", "S", "S", "S", "Ti", "Ti", "S", "S", "S", "S", "S", "S", "Ti", "Ti", "S", "S", "S", "S", "S", "S", "Ti", "Ti", "S", "S", "S", "S", "S", "S", "Ti", "Ti", "S", "S", "S", "S", "S", "S", "In", "In", "In", "In", "In", "In", "In", "In", "In", "In", "In", "In", "In", "In", "In", "In", "In", "In", "In", "In", "In", "In", "In", "In", "In", "In", "In", "In", "In", "In", "In", "In", "In", "In", "In", "In"], "positions_A": [[-6.098, 15.304, 22.437], [-4.398, 17.806, 19.791], [-6.103, 16.766, 18.301], [-4.396, 16.323, 23.932], [-6.099, 18.81, 18.233], [-4.395, 19.292, 23.94], [-6.098, 17.811, 21.548], [-4.396, 15.302, 20.661], [-2.699, 10.299, 22.437], [-0.998, 12.804, 19.785], [-2.68, 11.777, 18.246], [-0.998, 11.317, 23.934], [-2.704, 13.82, 18.258], [-0.998, 14.287, 23.934], [-2.699, 12.8, 21.539], [-0.999, 10.297, 20.662], [-2.696, 15.304, 22.435], [-0.996, 17.799, 19.784], [-2.719, 16.796, 18.232], [-0.997, 16.324, 23.934], [-2.7, 18.838, 18.28], [-0.996, 19.293, 23.934], [-2.694, 17.804, 21.541], [-0.997, 15.304, 20.651], [0.704, 5.293, 22.447], [2.406, 7.795, 19.793], [0.704, 6.781, 18.237], [2.408, 6.311, 23.939], [0.706, 8.826, 18.284], [2.401, 9.281, 23.94], [0.704, 7.792, 21.547], [2.398, 5.291, 20.664], [0.703, 10.298, 22.438], [2.4, 12.8, 19.795], [0.703, 11.763, 18.295], [2.401, 11.318, 23.94], [0.718, 13.806, 18.238], [2.402, 14.287, 23.935], [0.7, 12.805, 21.545], [2.409, 10.298, 20.664], [0.089, 0.081, 15.237], [0.48, 3.466, 15.133], [0.828, 6.728, 15.146], [-2.219, 5.034, 15.21], [-1.863, 8.343, 15.097], [-4.968, 6.574, 15.145], [-4.593, 9.86, 15.114], [-7.591, 8.282, 15.041], [-7.159, 11.664, 15.133], [0.998, 1.469, 12.392], [1.376, 4.806, 12.392], [-1.647, 3.138, 12.392], [-1.269, 6.475, 12.392], [-4.293, 4.806, 12.392], [-3.915, 8.144, 12.392], [-3.537, 11.481, 12.392], [-6.56, 9.812, 12.392], [-6.182, 13.15, 12.392], [1.996, 2.938, 9.807], [-1.027, 1.269, 9.807], [-0.649, 4.606, 9.807], [-0.271, 7.944, 9.807], [-3.295, 6.275, 9.807], [-2.917, 9.612, 9.807], [-5.94, 7.944, 9.807], [-5.562, 11.281, 9.807], [-8.585, 9.612, 9.807], [-7.209, 14.419, 7.139], [-0.029, 2.738, 7.139], [0.349, 6.075, 7.139], [-2.674, 4.407, 7.139], [-2.297, 7.744, 7.139], [-5.32, 6.075, 7.139], [-4.942, 9.413, 7.139], [-4.564, 12.75, 7.139], [-7.587, 11.081, 7.139]]}}, {"contact_thickness": "5 planes", "contact_strains": [0.0266, -0.0313], "area_A2": 85.13, "weight": 0.5, "values": {"electron_barrier_eV": 0.197, "hole_barrier_eV": 0.919, "work_function_of_slab_underside_eV": 3.958, "vacuum_level_change_on_adding_sheet_eV": 0.983, "rigid_work_of_separation_J_per_m2": 0.499, "spacing_between_outer_planes_A": 3.115}, "largest_force_eV_per_A": 0.017, "structure_from_learned_potential": {"cell_A": [[3.401, 5.006, 0.0], [-10.203, 10.012, 0.0], [0.0, 0.0, 33.732]], "symbols": ["Ti", "Ti", "S", "S", "S", "S", "S", "S", "Ti", "Ti", "S", "S", "S", "S", "S", "S", "Ti", "Ti", "S", "S", "S", "S", "S", "S", "Ti", "Ti", "S", "S", "S", "S", "S", "S", "Ti", "Ti", "S", "S", "S", "S", "S", "S", "In", "In", "In", "In", "In", "In", "In", "In", "In", "In", "In", "In", "In", "In", "In", "In", "In", "In", "In", "In", "In", "In", "In", "In", "In", "In", "In", "In", "In", "In", "In", "In", "In", "In", "In", "In", "In", "In", "In", "In", "In", "In", "In", "In", "In"], "positions_A": [[-6.131, 15.291, 25.237], [-4.428, 17.803, 22.578], [-6.136, 16.755, 21.112], [-4.433, 16.304, 26.726], [-6.139, 18.794, 20.989], [-4.426, 19.273, 26.728], [-6.13, 17.802, 24.329], [-4.427, 15.291, 23.461], [-2.734, 10.283, 25.239], [-1.034, 12.795, 22.567], [-2.702, 11.771, 21.016], [-1.035, 11.299, 26.727], [-2.751, 13.81, 21.053], [-1.032, 14.268, 26.726], [-2.733, 12.784, 24.32], [-1.033, 10.284, 23.463], [-2.729, 15.29, 25.237], [-1.028, 17.78, 22.565], [-2.762, 16.791, 20.994], [-1.034, 16.305, 26.728], [-2.732, 18.828, 21.076], [-1.029, 19.274, 26.722], [-2.725, 17.788, 24.321], [-1.029, 15.291, 23.449], [0.67, 5.277, 25.249], [2.367, 7.79, 22.581], [0.689, 6.779, 20.997], [2.371, 6.292, 26.732], [0.655, 8.82, 21.096], [2.369, 9.262, 26.731], [0.669, 7.772, 24.331], [2.364, 5.281, 23.463], [0.67, 10.282, 25.239], [2.363, 12.784, 22.582], [0.676, 11.757, 21.077], [2.364, 11.298, 26.732], [0.676, 13.796, 21.022], [2.369, 14.268, 26.726], [0.666, 12.791, 24.327], [2.378, 10.284, 23.462], [0.163, 0.16, 17.946], [0.595, 3.585, 17.993], [0.953, 6.872, 17.98], [-2.118, 5.193, 17.912], [-1.763, 8.462, 17.898], [-4.944, 6.635, 17.96], [-4.556, 9.858, 17.806], [-7.592, 8.282, 17.775], [-7.091, 11.665, 17.96], [0.998, 1.469, 15.109], [1.376, 4.806, 15.109], [-1.647, 3.138, 15.109], [-1.269, 6.475, 15.109], [-4.293, 4.806, 15.109], [-3.915, 8.144, 15.109], [-3.537, 11.481, 15.109], [-6.56, 9.812, 15.109], [-6.182, 13.15, 15.109], [1.996, 2.938, 12.413], [-1.027, 1.269, 12.413], [-0.649, 4.606, 12.413], [-0.271, 7.944, 12.413], [-3.295, 6.275, 12.413], [-2.917, 9.612, 12.413], [-5.94, 7.944, 12.413], [-5.562, 11.281, 12.413], [-8.585, 9.612, 12.413], [-7.209, 14.419, 9.731], [-0.029, 2.738, 9.731], [0.349, 6.075, 9.731], [-2.674, 4.407, 9.731], [-2.297, 7.744, 9.731], [-5.32, 6.075, 9.731], [-4.942, 9.413, 9.731], [-4.564, 12.75, 9.731], [-7.587, 11.081, 9.731], [0.591, 0.87, 7.0], [0.969, 4.207, 7.0], [-2.054, 2.538, 7.0], [-1.676, 5.876, 7.0], [-1.299, 9.213, 7.0], [-4.322, 7.544, 7.0], [-3.944, 10.882, 7.0], [-6.967, 9.213, 7.0], [-6.589, 12.55, 7.0]]}, "structure_after_dft": {"cell_A": [[3.401, 5.006, 0.0], [-10.203, 10.012, 0.0], [0.0, 0.0, 33.732]], "symbols": ["Ti", "Ti", "S", "S", "S", "S", "S", "S", "Ti", "Ti", "S", "S", "S", "S", "S", "S", "Ti", "Ti", "S", "S", "S", "S", "S", "S", "Ti", "Ti", "S", "S", "S", "S", "S", "S", "Ti", "Ti", "S", "S", "S", "S", "S", "S", "In", "In", "In", "In", "In", "In", "In", "In", "In", "In", "In", "In", "In", "In", "In", "In", "In", "In", "In", "In", "In", "In", "In", "In", "In", "In", "In", "In", "In", "In", "In", "In", "In", "In", "In", "In", "In", "In", "In", "In", "In", "In", "In", "In", "In"], "positions_A": [[-6.128, 15.289, 25.18], [-4.427, 17.794, 22.531], [-6.132, 16.756, 21.038], [-4.426, 16.306, 26.676], [-6.128, 18.801, 20.975], [-4.426, 19.276, 26.681], [-6.129, 17.796, 24.289], [-4.425, 15.288, 23.403], [-2.729, 10.283, 25.179], [-1.028, 12.79, 22.521], [-2.711, 11.764, 20.99], [-1.028, 11.3, 26.676], [-2.738, 13.807, 20.994], [-1.028, 14.27, 26.676], [-2.728, 12.785, 24.28], [-1.029, 10.282, 23.404], [-2.726, 15.288, 25.178], [-1.025, 17.786, 22.521], [-2.747, 16.784, 20.971], [-1.026, 16.306, 26.677], [-2.73, 18.826, 21.024], [-1.026, 19.276, 26.677], [-2.723, 17.789, 24.282], [-1.027, 15.289, 23.394], [0.673, 5.276, 25.188], [2.375, 7.781, 22.529], [0.678, 6.768, 20.975], [2.377, 6.294, 26.682], [0.675, 8.812, 21.026], [2.371, 9.265, 26.682], [0.673, 7.776, 24.287], [2.369, 5.277, 23.406], [0.673, 10.281, 25.18], [2.37, 12.784, 22.531], [0.674, 11.753, 21.026], [2.372, 11.3, 26.681], [0.686, 13.796, 20.982], [2.372, 14.271, 26.677], [0.67, 12.788, 24.285], [2.379, 10.282, 23.405], [0.162, 0.119, 18.008], [0.512, 3.501, 17.88], [0.883, 6.743, 17.888], [-2.2, 5.063, 17.968], [-1.795, 8.385, 17.821], [-4.88, 6.673, 17.861], [-4.466, 10.015, 17.87], [-7.471, 8.406, 17.815], [-7.078, 11.758, 17.858], [0.998, 1.469, 15.106], [1.376, 4.806, 15.106], [-1.647, 3.138, 15.106], [-1.269, 6.475, 15.106], [-4.293, 4.806, 15.106], [-3.915, 8.144, 15.106], [-3.537, 11.481, 15.106], [-6.56, 9.812, 15.106], [-6.182, 13.15, 15.106], [1.996, 2.938, 12.453], [-1.027, 1.269, 12.453], [-0.649, 4.606, 12.453], [-0.271, 7.944, 12.453], [-3.295, 6.275, 12.453], [-2.917, 9.612, 12.453], [-5.94, 7.944, 12.453], [-5.562, 11.281, 12.453], [-8.585, 9.612, 12.453], [-7.209, 14.419, 9.826], [-0.029, 2.738, 9.826], [0.349, 6.075, 9.826], [-2.674, 4.407, 9.826], [-2.297, 7.744, 9.826], [-5.32, 6.075, 9.826], [-4.942, 9.413, 9.826], [-4.564, 12.75, 9.826], [-7.587, 11.081, 9.826], [0.591, 0.87, 7.124], [0.969, 4.207, 7.124], [-2.054, 2.538, 7.124], [-1.676, 5.876, 7.124], [-1.299, 9.213, 7.124], [-4.322, 7.544, 7.124], [-3.944, 10.882, 7.124], [-6.967, 9.213, 7.124], [-6.589, 12.55, 7.124]]}}], "notes_on_the_results": {"notes": ["in the slab's own method the sheet's conduction edge lies at −0.18 eV from the Fermi level, so with 0.1 eV of smearing electrons enter that band and hold the Fermi level there; the electron barrier uses HSE06's edge with its spin–orbit shift, which lies at +0.37 eV from that one"]}, "run_times": ["starting structure from the learned potential PET-MAD, 2 runs (76 to 85 atoms): 68 to 71 s each on 16 vCPUs (AMD EPYC).", "r²SCAN+rVV10 relaxation in our DFT code, 2 runs (76 to 85 atoms): 707 to 1,285 s each on 16 vCPUs (AMD EPYC, Intel Xeon).", "r²SCAN+rVV10 single point in our DFT code, 2 runs (76 to 85 atoms): 80 to 148 s each on 60 vCPUs (AMD EPYC).", "r²SCAN+rVV10 single points on the whole and its two parts in our DFT code, 2 runs (76 to 85 atoms): 286 to 406 s each on 16 vCPUs (AMD EPYC, Intel Xeon)."]}